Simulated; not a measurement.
{"formula": "Cs3La(N3)6", "space_group": "P-1", "property": "surface energy and band edges", "of": {"face": "(1 -1 0)", "termination": "half a plane of N, with N at 0.69 Å beneath it as cut"}, "method": {"name": "r²SCAN on a slab", "program": "dft"}, "notes": ["The cut leaves half of one plane on each side, and a face that ends in a whole plane can have very different values.", "The slab is bare and stoichiometric. A learned potential (PET-OMat) chose its cut and starting positions, from which r²SCAN relaxed it.", "The remaining notes are on the crystal's structure and ground state.", "r²SCAN makes azides too stable beside N₂. So an azide can seem stable though the real one would release energy by giving off N₂.", "The gap in r²SCAN is typically 20 to 30% too narrow, by our tests."], "caution": "Some of these results are doubtful; see the notes after them.", "structure": {"cell": {"a": 9.359, "b": 9.446, "c": 10.17, "alpha": 99.76, "beta": 110, "gamma": 102.03}, "sites": [["Cs", "2i", 0.186, 0.4104, 0.1666], ["Cs", "2i", 0.2315, 0.9661, 0.3871], ["Cs", "2i", 0.2756, 0.5987, 0.6345], ["La", "2i", 0.318, 0.1094, 0.8789], ["N", "1a", 0, 0, 0], ["N", "1e", 0.5, 0.5, 0], ["N", "2i", 0.0029, 0.8202, 0.6167], ["N", "2i", 0.0154, 0.6055, 0.323], ["N", "2i", 0.0563, 0.3335, 0.7552], ["N", "2i", 0.0523, 0.9744, 0.9119], ["N", "2i", 0.1069, 0.2795, 0.4068], ["N", "2i", 0.1133, 0.9228, 0.6396], ["N", "2i", 0.1237, 0.269, 0.8338], ["N", "2i", 0.1991, 0.7056, 0.0365], ["N", "2i", 0.28, 0.7821, 0.9968], ["N", "2i", 0.3646, 0.8606, 0.9566], ["N", "2i", 0.3597, 0.1474, 0.1629], ["N", "2i", 0.3882, 0.2685, 0.7141], ["N", "2i", 0.4475, 0.0838, 0.2206], ["N", "2i", 0.4651, 0.9796, 0.7208], ["N", "2i", 0.4584, 0.7121, 0.4265], ["N", "2i", 0.4661, 0.2779, 0.6444], ["N", "2i", 0.4764, 0.3914, 0.0397]], "relaxed_in": "r²SCAN", "starting_structure": "a measured one from the Crystallography Open Database", "slab": {"atoms": 88, "thickness_A": 14.5, "surface_cell": {"a": 10.17, "b": 11.83, "gamma": 66.1}}}, "values": {"surface_energy_J_per_m2": null, "ionisation_energy_eV": null, "electron_affinity_eV": null}, "ground_state": {"method": "r²SCAN", "program": "dft", "energy_above_hull_meV_per_atom": 90, "magnetic_order": "none"}, "notes_on_the_results": {"notes": ["More than 3.5 Å below the face, neighbouring atoms move 0.6 Å against each other as the slab relaxes, so it may no longer be a piece of this crystal. So its figures are unreliable, and none is given as a value.", "The cut breaks 14.6 Cs–N (3.23 to 3.85 Å) and 3.6 La–N (2.68 to 2.74 Å) bonds per nm², besides 3.6 Cs–N (3.81 to 3.89 Å) contacts, for the two new faces together."], "on_the_method": {"known_error": "None applies, since it gives no value."}}, "run_times": {"this_property": ["The learned potential PET-OMat, first guess at the structure, which DFT may not use (44 atoms): 18 s on 4 vCPUs (AMD EPYC).", "The learned potential PET-OMat, screening and relaxations of candidate slabs, 5 runs: from 2.7 min (at most 128 atoms, 1 face) to 21 min (at most 128 atoms, 12 faces) on 16 vCPUs, summing to 52 min.", "r²SCAN relaxation in a fixed cell, 3 runs (4 k-points, cell with vacuum): from 44 s (88 atoms, 10 steps) to 2.7 min (88 atoms, 15 steps) on 16 vCPUs, summing to 5.9 min.", "r²SCAN single point, 14 runs: from 7 s (44 atoms, 24 k-points) to 12 min (132 atoms, 36 k-points, cell with vacuum) on 16 vCPUs, summing to 34 min.", "r²SCAN single point with band energies, 3 runs: from 5 s (44 atoms, 8 k-points, bands at 1 k-point) to 3.2 min (132 atoms, 9 k-points, bands at 14 k-points, cell with vacuum) on 16 vCPUs, summing to 3.4 min.", "HSE06 single point with band energies (44 atoms, 8 k-points, bands at 4 k-points): 68 s on 32 vCPUs (Intel Xeon).", "HSE06 single point (88 atoms, 4 k-points, cell with vacuum): 96 s on 16 vCPUs (AMD EPYC).", "Together these used 26 vCPU-hours.", "These runs were for 4 cuts of its faces together."]}}